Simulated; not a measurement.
{"formula": "OsSe2Cl12", "space_group": "Fdd2", "property": "refractive index and optical absorption", "method": {"name": "r²SCAN+rVV10 by independent particles, moved to HSE06's gap, without excitons, local fields, phonons or spin–orbit coupling", "program": "dft", "known_error": "We have no test on magnets, and in our tests on 54 other crystals with direct gaps over 1.2 eV, it missed the refractive index measured below the gap by 3% on average."}, "notes": ["Spin–orbit coupling, which is left out, may change the gap and this spectrum.", "The onsets share the error of HSE06's gap. In our one test on a magnet of a 4d or 5d metal HSE06's gap was about 2 eV wider than the measured one, and in 44 magnetic insulators of 3d metals it missed by 0.7 eV on average.", "Coordinates of k are in the reciprocal axes of the conventional cell.", "The remaining notes are on the crystal's structure and ground state.", "Only estimates put some other structures of this formula higher, so one may still be lower. They rest on stored DFT results in the DFT code's r²SCAN+D3, shifted by a fit to the scale of the DFT code's r²SCAN+rVV10. Only the shift depends on structures that a learned potential relaxed.", "Without a U, the gap in r²SCAN+rVV10 of a compound with moments on an open d shell can be several times too narrow.", "The magnetic orders were compared without spin–orbit coupling, which is strong on Os, and can change which is lowest.", "r²SCAN+rVV10 can choose the wrong magnetic order, or give one to a crystal that really has none."], "caution": "Some of these results are doubtful; see the notes after them.", "structure": {"cell": {"a": 11.459, "b": 12.458, "c": 21.065}, "sites": [["Os", "8a", 0, 0, 0], ["Se", "16b", 0.0085, 0.2212, 0.5829], ["Cl", "16b", 0.1165, 0.165, 0.5038], ["Cl", "16b", 0.1177, 0.4257, 0.5791], ["Cl", "16b", 0.1174, 0.1542, 0.0001], ["Cl", "16b", 0.1177, 0.42, 0.4238], ["Cl", "16b", 0.1231, 0.1606, 0.6591], ["Cl", "16b", 0.1214, 0.4063, 0.0792]], "relaxed_in": "r²SCAN+rVV10", "starting_structure": "a calculated one from the Materials Project"}, "values": {"refractive_index_at_long_wavelengths": 2.26, "electronic_permittivity": 5.09, "refractive_index_at_589_nm": 2.44, "refractive_index_at_589_nm_by_polarisation": {"along a": 2.41, "along b": 2.42, "along c": 2.49}, "birefringence_at_long_wavelengths": 0.044, "birefringence_at_589_nm": 0.083, "abbe_number": null, "onset_of_direct_absorption_at_1_per_μm_eV": 1.51, "onset_above_band_gap_eV": 0.09, "onset_of_direct_absorption_at_10_per_μm_eV": 2.89, "direct_absorption_at_589_nm_per_μm": 1.0, "efficiency_of_an_ideal_solar_cell_0.5_μm_thick_by_direct_absorption_percent": 16.3}, "ground_state": {"method": "r²SCAN+rVV10", "program": "dft", "energy_above_hull_meV_per_atom": 0, "magnetic_order": "antiferromagnetic"}, "notes_on_the_results": {"notes": ["Every transition is moved up by 1.01 eV, which makes the least direct gap 1.51 eV, as in HSE06. The band gap in HSE06 is 1.43 eV, and without phonons nothing is absorbed between the two.", "The transition across r²SCAN+rVV10's least direct gap, at a point near k = (0.7, 0.05, 1), is forbidden or nearly so: its Kane energy 2|p|²/m is under 0.01 eV. No transition at that point up to 3.0 eV higher has a mean Kane energy of 1 eV.", "Some polarisation reaches 1 per μm at 1.51 eV, and each has done so by 1.65 eV. But they don't all reach it at once until 2.36 eV. By axis, it is first reached at 1.51 eV along a, 1.51 eV along b and 1.65 eV along c.", "Up to 9 eV, the mean ε₂, smoothed by 0.1 eV, has peaks of 4.7 at 3.4 eV, 6.4 at 5.3 eV and 2.5 at 8.2 eV.", "Light of 589 nm lies above the direct gap, so the index there is the real part of a complex one, which we haven't tested and which can change fast with the wavelength. The mean index rises by 0.2381 from 656 to 486 nm, for an Abbe number of 6.1, which doesn't count, since the crystal absorbs at or near those wavelengths.", "Sunlight (AM1.5G) offers 31.8 mA/cm² above the band gap of 1.43 eV, of which a film 500 nm thick on a mirror, with no reflection at its front, absorbs 15.9 by direct transitions. With only the radiative loss of a perfect absorber with that gap, a film's efficiency would be 16.3%. That is as uncertain as the absorption near the edge.", "The shift exceeds the gap that it corrects, so the strength of the absorption near the edge is uncertain. Where that absorption is strong, the index is uncertain too, even at long wavelengths. In a magnet one shift for all transitions is crude, and those within an ion's own shell, which colour many such crystals, are missing. If p, d or f levels of Os form a band edge, spin–orbit coupling mixes them, which can brighten a weak or forbidden transition, though not one that parity forbids, and can shrink the spread between polarisations."]}, "run_times": {"this_property": ["HSE06 single point with band energies (30 atoms, 9 k-points, bands at 6 k-points, spin-polarised): 3.2 min on 16 vCPUs (Intel Xeon).", "r²SCAN+rVV10 single point with independent-particle optics (30 atoms, 63 k-points, 278 bands, k·p interpolation between the k-points, spin-polarised): 4.4 min on 16 vCPUs (Intel Xeon).", "r²SCAN+rVV10 single point with independent-particle optics (30 atoms, 63 k-points, 1 k-point for the optics, 55 empty bands, spin-polarised): 5.0 min on 16 vCPUs (Intel Xeon).", "Together these used 3.4 vCPU-hours."]}}